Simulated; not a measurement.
{"formula": "Na2GeO2(OH)2·5H2O", "space_group": "P2_1", "property": "relaxed structure and formation energy", "method": {"name": "r²SCAN+rVV10", "program": "dft", "known_error": "On layered crystals in our tests, it missed measured formation enthalpies by 0.08 eV per atom and volumes by 1.9% on average. Its competing phases and elements may have used any of our builds. Put on one zero, their energies agreed within 0.13 meV per atom in nine of ten, but about one magnetic run in fifty ended in another state."}, "notes": ["A learned potential took the relaxation's first steps, and DFT finished it. No distortion of lower symmetry was looked for, except any that an order of spins or orbitals brings, so the crystal may be unstable against one.", "The hull is built from a list of measured and predicted phases of these elements, in the same method. Most of those were relaxed by a learned potential and then loosely by DFT, which in a few left the potential's cell as it was.", "The formation energy leaves out zero-point energy, which matters with so much hydrogen.", "A label such as Na1 counts that element's sites, in the structure's order.", "The formation energy is relative to bcc Na, diamond Ge, O₂ molecules and H₂ molecules.", "Our list of phases has no other structure of this formula, so none was compared.", "The gap in r²SCAN+rVV10 is typically 20 to 30% too narrow, by our tests."], "values": {"formation_energy_eV_per_atom": -1.313, "energy_above_hull_meV_per_atom": 0, "cohesive_energy_eV_per_atom": 3.81, "band_gap_eV": 4.85, "gap_is_direct": false, "least_direct_gap_eV": 4.96, "density_g_per_cm3": 2.21, "volume_Å3_per_atom": 8.6, "magnetic_order": "none", "dimensions_of_bonding": 2, "is_polar": true, "nearest_neighbours_Å": {"O–H": 0.97, "Ge–O": 1.73, "Na–O": 2.26}, "neighbours": {"Na1": "6 O at 2.33 to 2.41 Å [NaO₆ octahedron, angles 78 to 100°]", "Na2": "6 O at 2.26 to 2.65 Å [NaO₆ octahedron, uneven bonds, angles 74 to 120°]", "Ge": "4 O at 1.73 to 1.80 Å [GeO₄ tetrahedron, angles 104 to 116°]", "O1, O2 and O9": "2 H at 0.97 to 1.00 Å (102 to 107° apart) and 2 Na at 2.31 to 2.45 Å (Na–O–Na 82 to 113°)", "O3 and O8": "1 H at 1.55 to 1.60 Å (bonded to another atom) and 1 Ge at 1.73 to 1.74 Å", "O4": "2 H at 0.99 Å (108° apart) and 2 Na at 2.41 and 2.65 Å (Na–O–Na 78°)", "O5": "1 H at 1.01 Å, 1 Ge at 1.78 Å and 1 Na at 2.26 Å", "O6": "2 H at 0.98 and 1.00 Å (104° apart) and 1 Na at 2.40 Å", "O7": "1 H at 0.98 Å, 1 Ge at 1.80 Å and 2 Na at 2.51 and 2.55 Å", "H1, H5, H6, H8, H10, H11 and H12": "1 O at 0.99 to 1.01 Å, facing 1 O at 1.55 to 1.73 Å (O–H···O 170 to 179°)", "H2, H3, H4, H7 and H9": "1 O at 0.97 to 0.98 Å, facing 1 O at 1.79 to 1.92 Å (O–H···O 165 to 175°)"}, "shortest_distances_of_other_pairs_Å": {"Na–Na": 3.18, "Na–Ge": 3.59}, "lowest_mixture_of_other_formulas": [{"formula": "Na2Ge(OH)6", "space_group": "R-3", "share_of_atoms": 0.625, "formation_energy_eV_per_atom": -1.456, "structure_is_by_analogy": true}, {"formula": "H2O", "space_group": "R-3", "share_of_atoms": 0.375, "formation_energy_eV_per_atom": -1.067, "structure_is_from": "the Materials Project"}], "energy_above_that_mixture_meV_per_atom": -2}, "structure": {"cell": {"a": 6.306, "b": 5.918, "c": 11.297, "beta": 101.85}, "sites": [["Na", "2a", 0.0654, 0, 0.1162], ["Na", "2a", 0.4212, 0.0243, 0.3601], ["Ge", "2a", 0.2093, 0.0417, 0.6313], ["O", "2a", 0.0507, 0.8841, 0.918], ["O", "2a", 0.0497, 0.0781, 0.3173], ["O", "2a", 0.0699, 0.5061, 0.396], ["O", "2a", 0.2544, 0.6802, 0.2213], ["O", "2a", 0.2686, 0.3218, 0.5921], ["O", "2a", 0.2988, 0.3583, 0.9212], ["O", "2a", 0.3296, 0.8428, 0.5435], ["O", "2a", 0.3451, 0.0129, 0.7797], ["O", "2a", 0.4278, 0.1508, 0.1545], ["H", "2a", 0.0495, 0.2388, 0.3418], ["H", "2a", 0.0693, 0.5035, 0.6551], ["H", "2a", 0.0667, 0.4825, 0.1226], ["H", "2a", 0.165, 0.9135, 0.8723], ["H", "2a", 0.1865, 0.3787, 0.511], ["H", "2a", 0.2, 0.611, 0.2893], ["H", "2a", 0.2208, 0.7468, 0.492], ["H", "2a", 0.3157, 0.2286, 0.8674], ["H", "2a", 0.3392, 0.2959, 1.0029], ["H", "2a", 0.3981, 0.6138, 0.2202], ["H", "2a", 0.4751, 0.5443, 0.876], ["H", "2a", 0.4796, 0.7865, 0.8182]], "relaxed_in": "r²SCAN+rVV10", "before_relaxation": {"source": "a guess, made by putting other elements into another crystal's structure, and relaxing or resizing it with learned potentials", "space_group": "P2_1", "cell": {"a": 6.346, "b": 5.943, "c": 11.423, "beta": 101.9}, "sites": [["Na", "2a", 0.0678, 0, 0.1166], ["Na", "2a", 0.4231, 0.025, 0.3602], ["Ge", "2a", 0.2093, 0.0437, 0.6307], ["O", "2a", 0.0481, 0.8879, 0.917], ["O", "2a", 0.0525, 0.0827, 0.3162], ["O", "2a", 0.0678, 0.5067, 0.396], ["O", "2a", 0.2554, 0.6807, 0.2247], ["O", "2a", 0.2663, 0.3228, 0.5905], ["O", "2a", 0.2944, 0.3563, 0.9175], ["O", "2a", 0.3277, 0.8453, 0.5434], ["O", "2a", 0.3466, 0.0161, 0.7771], ["O", "2a", 0.4311, 0.1524, 0.1535], ["H", "2a", 0.0507, 0.2419, 0.3414], ["H", "2a", 0.0617, 0.5057, 0.6547], ["H", "2a", 0.069, 0.4838, 0.1246], ["H", "2a", 0.1619, 0.9168, 0.8725], ["H", "2a", 0.1839, 0.3791, 0.5102], ["H", "2a", 0.1999, 0.612, 0.2913], ["H", "2a", 0.2194, 0.7495, 0.4929], ["H", "2a", 0.3148, 0.2284, 0.8642], ["H", "2a", 0.3392, 0.2962, 0.9983], ["H", "2a", 0.3982, 0.6144, 0.2243], ["H", "2a", 0.4695, 0.5471, 0.8746], ["H", "2a", 0.4792, 0.7884, 0.8185]]}}, "notes_on_the_results": {"notes": ["Through its 6 O, Na1 shares a face with 1 Na, and corners with 2 Na (Na–O–Na 113°). Through its 6 O, Na2 shares a face with 1 Na, and corners with 2 Na (Na–O–Na 116°) and 3 Ge. Through its 4 O, Ge shares corners with 3 Na.", "The strongest bonds, judged by their lengths, form layers, and the shortest contact between those is O–H at 1.55 Å. Between atoms other than H it is O–O at 2.55 Å.", "The relaxed crystal is itself among the listed phases, one built by analogy with a form of Na₂H₁₂SiO₉.", "No moments survive from a start with parallel spins.", "The band gap is indirect, from the zone-boundary point k = (0.5, 0, 0) to Γ. The least direct gap lies at Γ. Here k is in the reciprocal axes of the conventional cell."]}, "run_times": {"relaxation_and_ground_state": ["The learned potential PET-MAD, first guess at the structure, which DFT may not use (48 atoms): 32 s on 4 vCPUs (AMD EPYC).", "r²SCAN+rVV10 single point (48 atoms, 24 k-points, spin-polarised): 13 s on 16 vCPUs (AMD EPYC).", "r²SCAN+rVV10 relaxation, 2 runs (48 atoms): 20 s (24 k-points, 9 steps) and 31 s (96 k-points, 2 steps) on 16 vCPUs (Intel Xeon).", "r²SCAN+rVV10 single point with band energies, 2 runs (48 atoms, 24 k-points): 15 s (bands at 20 k-points) and 24 s (bands at 72 k-points) on 16 vCPUs (Intel Xeon).", "Together these used 30 vCPU-minutes."]}}